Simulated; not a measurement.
{"formula": "Mg2ZnS3", "space_group": "Cc", "property": "point defect", "of": {"defect": "Mg vacancy", "site": ["Mg", "4a", 0, 0.0836, 0]}, "method": {"name": "HSE06 supercell at one k-point, with the atoms held where r²SCAN left them after a search in PBEsol, and corrected for its size", "program": "VASP 6.6.1, with our DFT code for the band gap and the permittivities, and pydefect 0.10.1 for the correction", "known_error": "This sort of defect wasn't checked systematically, but donors' levels deeper than 0.1 eV were 0.3 eV from measured ones on average, and anion vacancies' 0.5 eV; it binds localised holes less deeply than our study in r²SCAN, by up to 2 eV in the widest gaps."}, "notes": ["At a charge of 0 or above, the vacancy's holes can bond the anions around it in many ways. So further starting structures brought those anions together, or moved one towards the empty site. The most promising new structures, if any, were also relaxed in r²SCAN, and count where it finds them clearly lower. A still lower one isn't ruled out.", "The remaining notes are on the crystal's structure and ground state.", "The gap in r²SCAN is typically 20 to 30% too narrow, by our tests."], "caution": "Some of these results are doubtful; see the notes after them.", "values": {"host_band_gap_eV": 4.1, "stable_charges": null, "transition_levels": [{"charges": "+3/+2", "above_valence_band_eV": 0.5, "below_conduction_band_eV": 3.6}, {"charges": "+2/0", "above_valence_band_eV": null, "below_conduction_band_eV": null}, {"charges": "0/-2", "above_valence_band_eV": 1.62, "below_conduction_band_eV": 2.48}]}, "structure": {"cell": {"a": 6.821, "b": 11.833, "c": 6.811, "beta": 109.32}, "sites": [["Mg", "4a", 0, 0.0836, 0], ["Mg", "4a", 0.001, 0.2529, 0.5003], ["Zn", "4a", 0.0017, 0.4187, 0.0016], ["S", "4a", 0.3662, 0.4156, 0.1202], ["S", "4a", 0.3795, 0.2439, 0.6211], ["S", "4a", 0.3816, 0.0777, 0.1346]], "relaxed_in": "r²SCAN", "starting_structure": "a calculated one from the Alexandria database"}, "ground_state": {"method": "r²SCAN", "program": "our DFT code", "energy_above_hull_meV_per_atom": 31, "magnetic_order": "none"}, "notes_on_the_results": {"notes": ["Charges from +4 to −2 were calculated, in a supercell of 48 atoms whose images lie 10.4 Å apart. There, at one mean-value k-point, away from Γ, VASP relaxed 54 defect structures with PBEsol, and then, with r²SCAN, the best at each charge that the defect held. A relaxation stops, often at its first step in the second functional, once it is predicted to gain under 4 meV more in the first or 8 meV in the second, and that gain is counted. One that runs out of steps may have up to 50 meV left. The size correction (after Kumagai and Oba) uses a static permittivity of 7.0. Of two sites it is on the one that is lowest at a charge of −2, by 0.02 eV in PBEsol. Its other charges were started only there, and on another site its levels may differ.", "VASP then ran HSE06 on seven of the defect's structures and on the perfect cell, with the atoms held. Those are the states that were stable in r²SCAN or might become so, and the hybrid hasn't tested any other charge. The valence-band top is the perfect cell's highest level, moved by r²SCAN's step from its k-point to the true top, and the gap of 4.1 eV is HSE06's by our DFT code.", "As the Fermi level rises through the gap, the defect's charge seems to go from +3 to +2, then 0, then −2. (+3/+2) lies 0.50 eV above the valence-band top and 3.60 eV below the conduction-band bottom. (+2/0) isn't settled: at a charge of +1, no state was found that holds its electron, but with a calculated band mass of 0.26 free-electron masses that would be bound too tightly for a hydrogen-like model. Whatever that state's energy, the charges +2 and 0 cross 0.95 eV above the valence-band top and 3.14 eV below the conduction-band bottom. The charge of 0 may not be stable at all, since the state at a charge of +1 may lie lower. (0/−2) lies 1.62 eV above the valence-band top and 2.48 eV below the conduction-band bottom. It takes more than one electron at once, but there the charge −1 lies 0.04 eV higher, so near that a negative U isn't shown.", "Counting from the valence-band top, the study from r²SCAN's energies, in the same gap, has (+3/+2) at 0.41 eV; (+2/−1) unsettled at 0.97 eV; (−1/−2) at 2.14 eV. That study's energy at a charge of −1 isn't plain r²SCAN's, whose self-interaction tends to spread a carrier. The trapped hole's energy is taken from its orbital, as calculated in the same structure without that carrier.", "At a charge of −2, its 4 nearest S (at first 2.45 Å away) move by under 0.05 Å on average. At a charge of 0, one S atom nearby moves 1.3 Å towards the site, and then has 1 S at 2.13 Å and 2 Mg at 2.58 Å. At a charge of +2, one S atom nearby moves 3.1 Å, into the empty site, and then has 3 S at 2.32 to 2.42 Å. At a charge of +3, with one unpaired electron and 83% of the atoms' spin on two S, one S atom nearby moves 2.6 Å, into the empty site, and then has 2 S at 2.09 Å.", "With self-interaction taken out, the study in r²SCAN traps a hole 2.14 eV from the valence-band top, at a charge of −1. Methods can differ by half an eV or more on such a carrier, even on one structure.", "At a charge of +2 it has in effect become S on Mg's site beside a vacancy of S. No barrier to that change was calculated, so a plain vacancy may persist, with other levels. Only the nearest neighbours are listed, so longer bonds may be left out.", "HSE06 often makes so wide a gap too narrow, by a few tenths of an eV or, in the widest, by over 2 eV, so levels may lie further from one edge or both than is given, and one just inside the true gap may be missed."]}, "run_times": {"this_property": ["Our DFT code, r²SCAN single point (12 atoms, 36 k-points): 10 s on 4 vCPUs (Intel Xeon Platinum 8488C).", "Our DFT code, HSE06 single point with band energies (12 atoms, 3×3×3 k-mesh, bands at 2 k-points): 57 s on 16 vCPUs (AMD EPYC).", "Our DFT code, r²SCAN single point with band energies (12 atoms, 80 k-points, bands at 4 k-points): 16 s on 4 vCPUs (Intel Xeon 6975P-C).", "Our DFT code, r²SCAN DFPT Γ-point phonons, permittivity and Born charges with their ground state (12 atoms, 36 k-points, further k-points of its own for the field's response): 44 s on 16 vCPUs (AMD EPYC).", "pydefect, finite-size charge corrections, 64 runs: 2 to 4 s each on 4 vCPUs, summing to 2.7 min.", "Its runs, timed or not, include those on the perfect crystal, and the semilocal search for the defect's structures."]}}